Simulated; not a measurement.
{"formula": "Zn2GeO4", "space_group": "R-3", "property": "the gap and the moments in a hybrid functional", "method": {"name": "a hybrid functional, starting from the crystal as relaxed in r²SCAN", "program": "dft", "settings": {"hybrid": "PBE0"}, "run_in": "PBE0", "as_run": ["The DFT code calculated the crystal as relaxed in r²SCAN, with no atom moved, in PBE0, which has 25% exact exchange at every range, with the rest of exchange and correlation from PBE."], "in_general": "Bands and any moments are made self-consistent in the hybrid from the ground state's magnetic order, with atoms held and without spin–orbit coupling. The less a crystal screens, the more exact exchange it needs. In our tests against 125 nonmagnetic solids' measured gaps, HSE06 was mostly nearer where PBE0 gave under 5 eV, which averaged 0.5 too wide. PBE0 was nearer above. Beyond 6.5 eV both fell short. The DFT code gives the levels and the moments, and our own scripts find the band edges among them."}, "notes": ["The DFT code calculated the crystal as relaxed in r²SCAN, with no atom moved, in PBE0, which has 25% exact exchange at every range, with the rest of exchange and correlation from PBE."], "values": {"band_gap_by_PBE0_in_eV": 4.79}, "structure": {"cell": {"a": 14.249, "c": 9.516}, "sites": [["Zn", "18f", 0.0215, 0.2117, 0.0843], ["Zn", "18f", 0.0243, 0.2152, 0.4172], ["Ge", "18f", 0.0196, 0.2143, 0.7498], ["O", "18f", 0.0027, 0.3279, 0.7485], ["O", "18f", 0.0842, 0.2088, 0.9037], ["O", "18f", 0.0877, 0.2106, 0.5976], ["O", "18f", 0.1015, 0.2142, 0.2501]], "relaxed_in": "r²SCAN", "starting_structure": "a measured one from the Crystallography Open Database"}, "notes_on_the_results": {"notes": ["Band gap (PBE0): 4.79 eV, direct, at Γ. r²SCAN's own gap is 2.73 eV, and direct."]}, "run_times": {"this_calculation": ["PBE0 single point with band energies (42 atoms, 3×3×3 k-mesh, bands at 3 k-points): 1.7 min on 32 vCPUs (AMD EPYC)."]}}